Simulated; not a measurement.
{"formula": "Ni3PdSi4", "space_group": "P2_1/m", "property": "dilute substitutional solute", "of": {"solute": "Zn"}, "method": {"name": "r²SCAN supercell, relaxed in a fixed cell and corrected for its strain", "program": "dft", "known_error": "In pure non-magnetic metals, plain r²SCAN missed 22 measured heats of solution by 0.13 eV on average and up to 0.5, 32 changes of volume by 0.6 Å³ and up to 3.8, with transition metals' the worst, and 18 bindings with a vacancy by 0.07 eV and up to 0.2, and all three heats at saturation were 0.3 to 0.7 eV too high; no compound was checked."}, "notes": ["One atom of Zn took the place of one of Si or Pd or Ni in a supercell of 96 atoms that repeats every 10.5 Å, and the atoms were relaxed in the fixed cell. Each of eight unlike sites was calculated.", "No site between the atoms was calculated. Each relaxation kept its starting symmetry, so a lower form with less would have been missed. Zero-point motion and the entropy of vibrations are left out.", "An element's sites are numbered in the order in which the structure lists them."], "structure": {"cell": {"a": 5.247, "b": 3.362, "c": 11.474, "beta": 90.28}, "sites": [["Ni", "2e", 0.0026, 0.25, 0.3509], ["Ni", "2e", 0.5063, 0.25, 0.4103], ["Ni", "2e", 0.5079, 0.25, 0.9006], ["Pd", "2e", 0.0063, 0.25, 0.8412], ["Si", "2e", 0.1786, 0.25, 0.5395], ["Si", "2e", 0.2023, 0.25, 0.0392], ["Si", "2e", 0.6615, 0.25, 0.2203], ["Si", "2e", 0.6766, 0.25, 0.6979]], "relaxed_in": "r²SCAN", "starting_structure": "an ordered model of a disordered alloy, made by putting other elements into a structure from the Materials Project or the Crystallography Open Database and relaxing it with the learned potential PET-OMat"}, "values": {"replaces": "Si", "site": ["Si", "2e", 0.2023, 0.25, 0.0392], "heat_of_solution_from_its_element_eV": 0.02, "chemical_potential_of_the_replaced_atom_for_that_heat_from_its_element_eV": -0.1, "heat_of_solution_at_saturation_eV": 0.26, "change_of_volume_Å3_per_solute_atom": 0.8}, "ground_state": {"method": "r²SCAN", "program": "dft", "energy_above_hull_meV_per_atom": 32, "magnetic_order": "none"}, "notes_on_the_results": {"notes": ["Its heat of solution on Si2 is 0.02 eV, counted from hcp Zn (space group P6_3/mmc). That is for the growth of the host that favours the solute most, with a chemical potential, counted from the element at 0 K, of −0.10 eV for Si, in equilibrium with solid NiSi from the Materials Project and solid NiPdSi (structure by analogy). It would be 0.08 eV on Si4, 0.12 eV on Si3, 0.29 eV on Si1, 1.09 eV on Pd, 1.21 eV on Ni1, 1.24 eV on Ni3 and 1.39 eV on Ni2, in the growth that favours each. At saturation the heat on Si2 is 0.26 eV, with chemical potentials, counted from the elements at 0 K, of −0.24 eV for Zn and −0.10 eV for Si, in equilibrium with solid NiSi from the Materials Project, solid NiPdSi (structure by analogy) and solid Ni₃ZnSi₅ (structure by analogy). That heat depends on how stable solid NiPdSi and solid Ni₃ZnSi₅ really are, for which only a predicted structure was used. The higher that is, the less dissolves. The host lies 32 meV per atom above its competing phases, which set the chemical potentials. Its own atoms' are on average that much higher, and one element's may be several times that, which would shift the heats.", "Relaxing moves the nearest atoms: 3 Ni by 0.10 Å outwards on average; 3 Pd by 0.09 Å outwards on average. By the cell's stress and the host's bulk modulus, each atom of Zn would swell the crystal by 0.8 Å³, or 7% of a mean atom's volume. No moment was put on the solute."]}, "run_times": {"this_property": ["Choice of a supercell: 3 s on 16 vCPUs (AMD EPYC).", "r²SCAN single point, 19 runs: from 19 s (16 atoms, 720 k-points) to 6.6 min (96 atoms, 120 k-points) on 16 vCPUs (AMD EPYC), summing to 76 min.", "r²SCAN relaxation in a fixed cell, 16 runs (96 atoms, 3×3×3 k-mesh): from 2.2 min (4 steps) to 3.5 min (6 steps) on 16 vCPUs (AMD EPYC), summing to 43 min.", "Together these used 32 vCPU-hours.", "Its runs, timed or not, include those on the perfect crystal, but not any shared ones behind its elements' energies and its competing phases."]}}